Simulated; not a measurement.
{"material": "amorphous Sb₂₂Se₇₈", "nominal_atomic_percent": {"Sb": 22.0, "Se": 78.0}, "how_its_cells_were_made": "A learned potential (a NEP) made 4 melts of about 100 atoms. Molecular dynamics on the forces of r²SCAN+rVV10, by our DFT code at Γ and a low cutoff, cooled them from 1200 to 300 K at 14 K/ps, under 0.3 GPa. The same functional and build, without spin, then relaxed each glass's atoms and volume at 0 K. The load was chosen to bring six trial glasses near their measured densities when a learned potential cooled them. So fast a quench leaves more disorder than a real glass has, and keeps some of its melt's bonds. The composition may really crystallise or unmix.", "cell": "Number 1 of 4. One cell's values scatter about the glass's.", "atoms_in_the_cell": {"Sb": 22, "Se": 78}, "structure": {"method": "A quench on DFT's forces, last relaxed in r²SCAN+rVV10 by our DFT code.", "cubic_cell_side_angstrom": 14.598, "positions_angstrom": {"Sb": [[13.64, 7.6, 2.71], [12.32, 1.56, 0.59], [12.04, 0.22, 10.56], [0.86, 1.86, 10.97], [10.73, 4.02, 9.75], [3.54, 1.99, 13.69], [3.25, 6.86, 2.78], [8.76, 11.24, 10.24], [10.83, 10.62, 6.89], [2.04, 13.23, 5.5], [10.03, 5.25, 5.48], [6.5, 12.8, 4.48], [5.15, 9.41, 10.76], [8.25, 0.94, 2.04], [7.17, 6.13, 12.17], [0.34, 4.18, 2.92], [1.99, 13.27, 12.24], [4.76, 8.09, 14.27], [14.34, 8.81, 6.61], [6.18, 13.58, 12.4], [6.61, 2.7, 4.91], [4.37, 11.17, 7.54]], "Se": [[13.19, 1.8, 6.2], [5.62, 9.88, 2.91], [7.93, 0.41, 4.93], [9.95, 7.9, 14.47], [8.47, 7.26, 6.23], [12.58, 9.35, 8.38], [0.19, 3.46, 8.96], [9.71, 6.43, 1.76], [0.92, 2.24, 5.89], [4.45, 0.76, 11.59], [6.18, 5.98, 0.05], [14.23, 10.97, 5.14], [12.17, 9.77, 2.47], [4.12, 0.24, 5.16], [4.84, 11.99, 10.58], [13.06, 2.2, 11.98], [6.8, 8.53, 8.91], [8.95, 9.86, 4.06], [7.58, 1.2, 13.95], [9.13, 8.84, 9.3], [6.7, 6.67, 4.74], [13.93, 13.09, 1.98], [7.59, 3.6, 11.63], [1.77, 12.9, 2.41], [7.55, 3.36, 2.54], [14.03, 12.77, 12.7], [1.35, 8.61, 3.38], [9.7, 0.68, 13.03], [6.04, 2.18, 8.16], [13.19, 6.4, 10.6], [11.62, 1.14, 3.09], [12.72, 7.35, 5.13], [8.63, 3.34, 6.44], [10.57, 13.56, 14.42], [12.22, 2.99, 4.43], [14.26, 3.24, 0.59], [3.89, 4.65, 9.58], [7.66, 9.09, 2.22], [13.31, 8.16, 13.71], [10.61, 1.58, 8.83], [2.17, 3.68, 12.28], [10.23, 12.53, 8.54], [8.19, 4.62, 9.56], [5.81, 14.39, 1.68], [3.53, 11.66, 13.72], [3.48, 6.82, 12.37], [13.67, 11.37, 10.77], [11.53, 5.02, 1.44], [4.28, 1.07, 2.91], [2.94, 5.12, 4.74], [0.61, 5.67, 9.69], [12.54, 12.36, 5.99], [10.54, 3.35, 0.03], [2.44, 11.09, 1.19], [0.92, 9.18, 13.56], [3.71, 2.64, 8.4], [9.01, 12.18, 3.75], [9.29, 11.64, 13.95], [10.48, 10.71, 12.16], [3.22, 13.51, 7.86], [13.22, 11.17, 0.89], [4.61, 6.18, 7.91], [1.16, 1.8, 3.61], [6.79, 11.74, 6.88], [1.53, 0.4, 14.12], [2.21, 5.07, 1.28], [3.3, 11.01, 5.14], [5.24, 8.41, 4.95], [1.92, 8.45, 11.61], [6.57, 14.55, 8.59], [0.45, 12.47, 9.28], [2.67, 6.5, 6.62], [13.48, 5.99, 12.93], [13.93, 14.55, 8.74], [11.48, 5.37, 7.63], [9.74, 6.47, 12.66], [6.64, 9.35, 12.87], [7.87, 14.51, 10.58]]}}, "density": {"method": "The volume that r²SCAN+rVV10 gave in our DFT code, after its own quench.", "known_error": "It wasn't checked against measurements of glasses with Sb or Te.", "g_per_cm3": 4.72}, "thermal_conductivity": {"method": "Calculated by the harmonic theory of Allen and Feldman, in r²SCAN+rVV10 without spin, by our plane-wave PAW DFT code. That relaxed the cell's atoms again at its volume, to 0.003 eV/Å, and found its force constants by perturbation theory, at 300 eV and Γ. They were interpolated to 4×4×4 wavevectors, with the long-ranged forces of the Born charges. A mode's diffusivity sums its couplings to the others by the heat flux, and we gave that sum's delta function a Gaussian's standard deviation of 0.32 meV, which is four spacings of the lower half of the modes. The modes have Bose–Einstein statistics, and the structure is frozen at every temperature. Anharmonicity, the long free paths of sound waves, any electrons' heat and a film's interfaces are left out.", "known_error": "It usually reads low, and it failed its check on changes. For about 35 chalcogenide glasses and films at room temperature, it gave a median of about 0.75 of the measured value, and 0.6 to 1.15 for eight in ten. Most bulk selenides read about 0.7, as did Ge₂Sb₂Te₅, the best-measured film, while one laboratory's films and two Te-rich glasses mostly read high. It followed the changes among bulk Ge–Ga–Se glasses, but among like tellurides it did worse than assuming none. Other temperatures are unchecked, and many such glasses soften or crystallise below 600 K. Those checks were on cells that learned potentials had cooled, and none has tested cells that DFT cooled.", "cautions": ["Some of these results are doubtful; see the notes after them."], "at_300_k_w_per_m_k": 0.132, "along_x_y_and_z_at_300_k_w_per_m_k": [0.13, 0.133, 0.132], "by_temperature_w_per_m_k": {"100 K": 0.122, "150 K": 0.128, "200 K": 0.13, "250 K": 0.131, "300 K": 0.132, "400 K": 0.132, "500 K": 0.133, "600 K": 0.133}, "notes_on_the_results": {"cautions": ["In this cell, some interpolated modes away from Γ are imaginary, and are left out."]}}, "dielectric_response": {"method": "Perturbation theory in r²SCAN+rVV10 by our DFT code, on one shifted k-point, with the ions' part from the harmonic modes at Γ. One soft mode can dominate that part in a cell.", "known_error": "These weren't checked against measurements, and defect levels in a quenched cell's gap can inflate them. In 99 chalcogenide cells the electronic constant was a median 6% above that of a method in VASP, and the static one 9%.", "electronic_dielectric_constant": 8.85, "static_dielectric_constant": 14.7, "mean_born_charges_e": {"Sb": 2.71, "Se": -0.77}}, "run_times": ["r²SCAN+rVV10 relaxation, perturbation theory with a field and Allen–Feldman sums in our DFT code (100 atoms): 2,430 s on 16 vCPUs (Intel Xeon)."]}